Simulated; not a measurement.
{"formula": "ScIn2CrO6", "space_group": "R3", "property": "band gap", "method": {"name": "HSE06, without phonons or spin–orbit coupling", "program": "dft", "known_error": "In our tests on 44 magnetic insulators of 3d metals, HSE06 missed the measured gap, mostly an edge of absorption, by 0.7 eV on average, and was usually too wide."}, "notes": ["Whether the gap is direct is judged in the zone of the magnetic cell, which is twice as large as the crystal's primitive cell and folds its bands.", "Excitations within a partly filled d shell can absorb light far below this gap.", "HSE06 with spin–orbit coupling isn't set up here for magnets.", "Spin–orbit coupling, which is left out, may change this gap.", "The remaining notes are on the crystal's structure and ground state.", "r²SCAN+U can choose the wrong magnetic order, or give one to a crystal that really has none."], "structure": {"cell": {"a": 5.332, "c": 14.174}, "sites": [["Sc", "3a", 0, 0, 0], ["In", "3a", 0, 0, 0.2127], ["In", "3a", 0, 0, 0.7185], ["Cr", "3a", 0, 0, 0.5075], ["O", "9b", 0.0116, 0.6329, 0.7696], ["O", "9b", 0.0216, 0.3021, 0.5993]], "relaxed_in": "r²SCAN+U (U = 1 eV on Cr)", "starting_structure": "a calculated one from the Alexandria database"}, "values": {"band_gap_eV": 3.58, "gap_type": "indirect", "least_direct_gap_eV": 3.77, "band_gap_with_spin_orbit_eV": null, "sizes_of_the_largest_moments_within_atomic_spheres_μB": {"Cr": 2.49}}, "ground_state": {"method": "r²SCAN+U", "program": "dft", "energy_above_hull_meV_per_atom": 54, "band_gap_eV": 2.42, "magnetic_order": "antiferromagnetic"}, "run_times": {"this_property": ["HSE06 single point with band energies (20 atoms, 32 k-points, bands at 2 k-points, spin-polarised): 80 s on 16 vCPUs (AMD EPYC)."]}}